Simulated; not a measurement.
{"pair": "Si–V", "atomic_numbers": [14, 23], "series": ["Short-range repulsion between Si and another atom", "Short-range repulsion between V and another atom"], "about": "The energy of two neutral atoms as they're pushed together, over that of the separate atoms in the same method. It sets how an ion scatters and slows in plasma etching, sputtering and implantation. Each value is that of the lowest electronic state found with the nuclei at rest. A real collision can be too fast to stay in that state, and can eject electrons, and in a solid the neighbours change the last few eV.", "method": "All-electron calculations in PySCF, spin-unrestricted, with scalar relativity (spin-free X2C), Gaussian nuclei, density fitting and no spin–orbit coupling. The basis is Dyall's uncontracted all-electron triple-zeta one, to which we added even-tempered diffuse functions, and d and f functions in its gaps. It has no counterpoise correction. Of the functionals, r²SCAN is the main one, and only ωB97M-V has a term for dispersion.", "search": "At each distance r²SCAN searched the spins and the numbers of filled σ, π, δ and φ orbitals, in the like double-zeta basis, with real orbitals and the symmetry C2v. It moved one electron at a time, tried the neighbouring distances' configurations and orbitals, and tried opposite spins on the two atoms. The other methods ranked up to twelve of its configurations within 2 eV of its lowest, in that basis. Its own lowest few and each of theirs were then run in the triple-zeta basis, where each method gives its lowest. They all start from r²SCAN's orbitals, so they can miss a state that it puts higher or lacks, as where Hartree–Fock would part the two spins further, or slide into another of the same symmetry. No solution's stability was tested, so one may be a saddle point, and too high. For each free atom, up to eight within 2 eV were run in every method. A d-block atom was also run from every high-spin filling of its s and d orbitals, and of their hybrids. Under about 100 eV, Hartree–Fock then made a like search of its own for the pair, and gives the lower of its two results. MP2 and CCSD(T) weren't run on that search's states.", "correlated_methods": "CCSD(T) is unrestricted MP2 in the triple-zeta basis, plus the difference between CCSD(T) and MP2 in the double-zeta one, without its highest empty orbitals. For the pair it's the lowest over the configurations that are lowest in r²SCAN, ωB97M-V or MP2. A run with an amplitude over 0.6 has broken down, and isn't counted, for the pair or for an atom. CCSD(T) also needs the same Hartree–Fock determinant in both bases. So under 100 eV it isn't given where a jump in the difference between their MP2 correlation energies suggests otherwise, as at about 0.2% of points. MP2 and CCSD(T) correlate the outer 35 of the 37 electrons, and are given only at distances where a gap still lies between those and the rest. In MP2 tests of four heavy pairs that freeze shallow shells, that raised the repulsion by up to 4% at 20 to 110 eV, and by up to 16% at a few eV.", "formulas": "ZBL, Kr–C and Molière aren't calculations of this pair. They're the general screened Coulomb formulas that simulators of sputtering and implantation use, with the last two on Firsov's screening length, as in SDTrimSP's manual (Mutzke et al., report IPP 2019-02).", "numerical_checks": "A sample of 89 pairs was searched again, about twice as widely. Atoms with open d shells are the hardest to search, and there is one such atom in 39 of those pairs, and two in 14. Of the sample's 1845 distances, the second search was over 0.05 eV lower at 5 (at worst by 0.08 eV, for Mg–La at 2.2 Å, or 4% of its energy of 2.11 eV), and the first at 4 (at worst by 0.12 eV, for Br–Zr at 2 Å, or 7.1% of its energy of -1.67 eV). At 24 test geometries of 12 pairs, a much finer grid, exact integrals on the same density, and dropping fewer nearly dependent functions each moved r²SCAN's repulsion by at most 0.004 eV, and at most 0.7%.", "lab_check": "This sort of pair hasn't been checked against measurements, which we have only for pairs of noble gases. Pairs of noble gases missed our check against 26 curves of 14 pairs, which were fitted to the scattering of fast beams between 1954 and 1974, and mostly come from one review (Leonas, Sov. Phys. Usp. 15, 266 (1973)). At the middles of those curves, from 0.4 to 78 eV, r²SCAN's closest approach is off by a mean 5.4% (the mark was 5%, the signed mean is +3.7% and the worst 13%), CCSD(T)'s by 5.4% and the ZBL formula's by 9.7%. In its changes between pairs, of a mean 0.61 Å, r²SCAN is off by 21% (the mark was a third), with the right sign in 219 of the 222 over 0.1 Å.", "doubts": ["CCSD(T) puts the free V atom's configuration that is lowest in r²SCAN 0.3 eV over another. So the two methods' curves end in unlike atoms, and r²SCAN's last few eV are less sure, as are the formulas' errors against them."], "free_atoms_in_r²SCAN": {"Si": {"spin": 2, "highest_filled_level_eV": -4.9}, "V": {"spin": 5, "highest_filled_level_eV": -2.8, "spin_in_other_methods": {"ωB97M-V": 3, "Hartree–Fock": 3, "CCSD(T)": 3}}}, "energies_eV": [{"distance_Å": 0.15, "r²SCAN": 11082.0, "LDA": 11066.1, "PBE0": 11080.1, "ωB97M-V": 11084.0, "Hartree–Fock": 11091.4, "MP2": 11082.1, "CCSD(T)": 11083.5, "ZBL": 10896.2, "Kr–C": 11116.5, "Molière": 10660.0}, {"distance_Å": 0.2, "r²SCAN": 6337.8, "LDA": 6324.0, "PBE0": 6335.8, "ωB97M-V": 6339.0, "Hartree–Fock": 6344.5, "MP2": 6336.5, "CCSD(T)": 6337.7, "ZBL": 6284.7, "Kr–C": 6479.6, "Molière": 6252.9}, {"distance_Å": 0.25, "r²SCAN": 4024.7, "LDA": 4011.7, "PBE0": 4022.5, "ωB97M-V": 4025.5, "Hartree–Fock": 4030.9, "MP2": 4023.1, "CCSD(T)": 4024.6, "ZBL": 3935.4, "Kr–C": 4117.7, "Molière": 4029.0}, {"distance_Å": 0.3, "r²SCAN": 2738.2, "LDA": 2726.9, "PBE0": 2736.7, "ωB97M-V": 2739.1, "Hartree–Fock": 2746.3, "MP2": 2738.1, "CCSD(T)": 2739.8, "ZBL": 2604.1, "Kr–C": 2767.1, "Molière": 2767.8}, {"distance_Å": 0.35, "r²SCAN": 1863.6, "LDA": 1854.5, "PBE0": 1862.2, "ωB97M-V": 1864.2, "Hartree–Fock": 1868.8, "MP2": 1862.5, "CCSD(T)": 1863.9, "ZBL": 1794.8, "Kr–C": 1934.0, "Molière": 1990.4}, {"distance_Å": 0.4, "r²SCAN": 1302.4, "LDA": 1294.6, "PBE0": 1301.3, "ωB97M-V": 1302.6, "Hartree–Fock": 1306.9, "MP2": 1300.8, "CCSD(T)": 1302.1, "ZBL": 1276.9, "Kr–C": 1392.2, "Molière": 1480.0}, {"distance_Å": 0.45, "r²SCAN": 939.0, "LDA": 932.2, "PBE0": 938.2, "ωB97M-V": 939.1, "Hartree–Fock": 943.7, "MP2": 937.5, "CCSD(T)": 938.7, "ZBL": 932.1, "Kr–C": 1025.8, "Molière": 1128.2}, {"distance_Å": 0.5, "r²SCAN": 697.7, "LDA": 691.2, "PBE0": 697.0, "ωB97M-V": 697.7, "Hartree–Fock": 702.8, "MP2": 696.4, "CCSD(T)": 697.6, "ZBL": 695.0, "Kr–C": 770.4, "Molière": 876.3}, {"distance_Å": 0.6, "r²SCAN": 415.4, "LDA": 409.1, "PBE0": 414.9, "ωB97M-V": 415.3, "Hartree–Fock": 422.0, "MP2": 414.8, "CCSD(T)": 415.8, "ZBL": 406.4, "Kr–C": 455.0, "Molière": 550.3}, {"distance_Å": 0.7, "r²SCAN": 266.4, "LDA": 261.4, "PBE0": 266.0, "ωB97M-V": 266.5, "Hartree–Fock": 272.0, "MP2": 265.8, "CCSD(T)": 266.9, "ZBL": 250.2, "Kr–C": 282.1, "Molière": 358.5}, {"distance_Å": 0.8, "r²SCAN": 173.2, "LDA": 169.2, "PBE0": 172.9, "ωB97M-V": 173.3, "Hartree–Fock": 177.2, "MP2": 172.7, "CCSD(T)": 173.7, "ZBL": 160.0, "Kr–C": 181.6, "Molière": 239.3}, {"distance_Å": 0.9, "r²SCAN": 107.8, "LDA": 104.4, "PBE0": 107.8, "ωB97M-V": 107.9, "Hartree–Fock": 112.1, "MP2": 108.1, "CCSD(T)": 108.6, "ZBL": 105.4, "Kr–C": 120.4, "Molière": 162.6}, {"distance_Å": 1.0, "r²SCAN": 65.57, "LDA": 62.7, "PBE0": 65.73, "ωB97M-V": 65.89, "Hartree–Fock": 71.15, "MP2": 65.22, "CCSD(T)": 66.21, "ZBL": 71.15, "Kr–C": 81.77, "Molière": 111.9}, {"distance_Å": 1.1, "r²SCAN": 40.21, "LDA": 37.73, "PBE0": 40.5, "ωB97M-V": 40.56, "Hartree–Fock": 45.82, "MP2": 40.12, "CCSD(T)": 40.87, "ZBL": 48.96, "Kr–C": 56.56, "Molière": 77.83}, {"distance_Å": 1.2, "r²SCAN": 25.0, "LDA": 22.81, "PBE0": 25.38, "ωB97M-V": 25.38, "Hartree–Fock": 30.25, "MP2": 25.21, "CCSD(T)": 25.64, "ZBL": 34.27, "Kr–C": 39.7, "Molière": 54.59}, {"distance_Å": 1.3, "r²SCAN": 15.66, "LDA": 13.72, "PBE0": 16.06, "ωB97M-V": 16.02, "Hartree–Fock": 20.0, "MP2": 15.29, "CCSD(T)": 16.36, "ZBL": 24.35, "Kr–C": 28.21, "Molière": 38.56}, {"distance_Å": 1.4, "r²SCAN": 9.408, "LDA": 7.918, "PBE0": 9.757, "ωB97M-V": 9.776, "Hartree–Fock": 13.44, "MP2": 10.12, "CCSD(T)": 9.975, "ZBL": 17.54, "Kr–C": 20.23, "Molière": 27.4}, {"distance_Å": 1.5, "r²SCAN": 5.227, "LDA": 3.836, "PBE0": 5.587, "ωB97M-V": 5.645, "Hartree–Fock": 9.107, "MP2": 5.658, "CCSD(T)": 5.788, "ZBL": 12.79, "Kr–C": 14.63, "Molière": 19.57}, {"distance_Å": 1.6, "r²SCAN": 2.444, "LDA": 1.126, "PBE0": 2.815, "ωB97M-V": 2.918, "Hartree–Fock": 6.167, "MP2": 3.387, "CCSD(T)": 2.993, "ZBL": 9.441, "Kr–C": 10.64, "Molière": 14.04}, {"distance_Å": 1.8, "r²SCAN": -0.6, "LDA": -1.78, "PBE0": -0.219, "ωB97M-V": -0.016, "Hartree–Fock": 2.681, "MP2": 0.412, "CCSD(T)": -0.077, "ZBL": 5.308, "Kr–C": 5.724, "Molière": 7.312}, {"distance_Å": 2.0, "r²SCAN": -1.774, "LDA": -2.753, "PBE0": -1.42, "ωB97M-V": -1.133, "Hartree–Fock": 0.917, "MP2": -0.732, "CCSD(T)": -1.192, "ZBL": 3.097, "Kr–C": 3.126, "Molière": 3.854}], "closest_approach": {"about": "The turning point of a head-on collision with that energy in the centre-of-mass frame, by interpolating each method's energies.", "values": [{"energy_eV": 1, "distance_Å": {"r²SCAN": 1.673, "LDA": 1.606, "PBE0": 1.697, "ωB97M-V": 1.708, "Hartree–Fock": 1.985, "MP2": 1.743, "CCSD(T)": 1.706, "ZBL": 2.461, "Kr–C": 2.387, "Molière": 2.431}, "formulas'_errors_in_%_of_r²SCAN's_distance": {"ZBL": 47.1, "Kr–C": 42.7, "Molière": 45.3}, "of_the_methods_but_Hartree–Fock": {"spread_in_%_of_r²SCAN's_distance": 8.2, "against_ZBL": "all stop the atoms closer together"}}, {"energy_eV": 3, "distance_Å": {"r²SCAN": 1.576, "LDA": 1.527, "PBE0": 1.592, "ωB97M-V": 1.596, "Hartree–Fock": 1.775, "MP2": 1.619, "CCSD(T)": 1.6, "ZBL": 2.012, "Kr–C": 2.014, "Molière": 2.079}, "formulas'_errors_in_%_of_r²SCAN's_distance": {"ZBL": 27.7, "Kr–C": 27.8, "Molière": 31.9}, "of_the_methods_but_Hartree–Fock": {"spread_in_%_of_r²SCAN's_distance": 5.9, "against_ZBL": "all stop the atoms closer together"}}, {"energy_eV": 10, "distance_Å": {"r²SCAN": 1.389, "LDA": 1.36, "PBE0": 1.395, "ωB97M-V": 1.396, "Hartree–Fock": 1.476, "MP2": 1.402, "CCSD(T)": 1.4, "ZBL": 1.581, "Kr–C": 1.62, "Molière": 1.704}, "formulas'_errors_in_%_of_r²SCAN's_distance": {"ZBL": 13.8, "Kr–C": 16.7, "Molière": 22.7}, "of_the_methods_but_Hartree–Fock": {"spread_in_%_of_r²SCAN's_distance": 3.1, "against_ZBL": "all stop the atoms closer together"}}, {"energy_eV": 30, "distance_Å": {"r²SCAN": 1.161, "LDA": 1.146, "PBE0": 1.164, "ωB97M-V": 1.164, "Hartree–Fock": 1.202, "MP2": 1.163, "CCSD(T)": 1.166, "ZBL": 1.238, "Kr–C": 1.282, "Molière": 1.373}, "formulas'_errors_in_%_of_r²SCAN's_distance": {"ZBL": 6.6, "Kr–C": 10.4, "Molière": 18.3}, "of_the_methods_but_Hartree–Fock": {"spread_in_%_of_r²SCAN's_distance": 1.8, "against_ZBL": "all stop the atoms closer together"}}, {"energy_eV": 100, "distance_Å": {"r²SCAN": 0.915, "LDA": 0.909, "PBE0": 0.915, "ωB97M-V": 0.916, "Hartree–Fock": 0.925, "MP2": 0.916, "CCSD(T)": 0.917, "ZBL": 0.913, "Kr–C": 0.947, "Molière": 1.031}, "formulas'_errors_in_%_of_r²SCAN's_distance": {"ZBL": -0.2, "Kr–C": 3.5, "Molière": 12.6}, "of_the_methods_but_Hartree–Fock": {"spread_in_%_of_r²SCAN's_distance": 0.9, "against_ZBL": "they disagree on the sign"}}, {"energy_eV": 300, "distance_Å": {"r²SCAN": 0.673, "LDA": 0.668, "PBE0": 0.672, "ωB97M-V": 0.673, "Hartree–Fock": 0.677, "MP2": 0.672, "CCSD(T)": 0.673, "ZBL": 0.662, "Kr–C": 0.687, "Molière": 0.743}, "formulas'_errors_in_%_of_r²SCAN's_distance": {"ZBL": -1.6, "Kr–C": 2.1, "Molière": 10.5}, "of_the_methods_but_Hartree–Fock": {"spread_in_%_of_r²SCAN's_distance": 0.7, "against_ZBL": "all stop the atoms farther apart"}}, {"energy_eV": 1000, "distance_Å": {"r²SCAN": 0.44, "LDA": 0.4389, "PBE0": 0.4399, "ωB97M-V": 0.44, "Hartree–Fock": 0.4407, "MP2": 0.4397, "CCSD(T)": 0.4399, "ZBL": 0.4385, "Kr–C": 0.4543, "Molière": 0.4735}, "formulas'_errors_in_%_of_r²SCAN's_distance": {"ZBL": -0.3, "Kr–C": 3.3, "Molière": 7.6}, "of_the_methods_but_Hartree–Fock": {"spread_in_%_of_r²SCAN's_distance": 0.3, "against_ZBL": "all stop the atoms farther apart"}}, {"energy_eV": 3000, "distance_Å": {"r²SCAN": 0.288, "LDA": 0.2874, "PBE0": 0.2879, "ωB97M-V": 0.288, "Hartree–Fock": 0.2883, "MP2": 0.2879, "CCSD(T)": 0.288, "ZBL": 0.2822, "Kr–C": 0.2894, "Molière": 0.2887}, "formulas'_errors_in_%_of_r²SCAN's_distance": {"ZBL": -2.0, "Kr–C": 0.5, "Molière": 0.2}, "of_the_methods_but_Hartree–Fock": {"spread_in_%_of_r²SCAN's_distance": 0.2, "against_ZBL": "all stop the atoms farther apart"}}]}, "momentum_transfer_cross_section": {"about": "The classical scattering integral of 1 − cos θ over the impact area, at that energy in the centre-of-mass frame, by our own quadrature. A calculated curve counts only where it's positive, so the pair's attraction is left out. The nuclear stopping is the energy that the moving atom loses to one at rest, integrated over the impact area, and so is that area times half its loss in a head-on collision. It's for the elements' mean masses, and leaves out electronic stopping.", "values": [{"energy_eV": 100, "area_Å²": {"r²SCAN": 3.08, "LDA": 3.02, "PBE0": 3.08, "ωB97M-V": 3.08, "MP2": 3.06, "CCSD(T)": 3.09, "ZBL": 3.18, "Kr–C": 3.43, "Molière": 4.03}, "formulas'_errors_in_%_of_r²SCAN's_area": {"ZBL": 3.4, "Kr–C": 11.5, "Molière": 30.9}, "nuclear_stopping": {"Si on V": {"energy_in_the_laboratory_eV": 155, "eV_Å²": {"r²SCAN": 219.0, "ZBL": 226.0}}, "V on Si": {"energy_in_the_laboratory_eV": 281, "eV_Å²": {"r²SCAN": 396.0, "ZBL": 410.0}}}}, {"energy_eV": 300, "area_Å²": {"r²SCAN": 1.82, "LDA": 1.8, "PBE0": 1.82, "ωB97M-V": 1.82, "MP2": 1.81, "CCSD(T)": 1.82, "ZBL": 1.73, "Kr–C": 1.87, "Molière": 2.22}, "formulas'_errors_in_%_of_r²SCAN's_area": {"ZBL": -4.6, "Kr–C": 2.9, "Molière": 22.0}, "nuclear_stopping": {"Si on V": {"energy_in_the_laboratory_eV": 465, "eV_Å²": {"r²SCAN": 388.0, "ZBL": 370.0}}, "V on Si": {"energy_in_the_laboratory_eV": 844, "eV_Å²": {"r²SCAN": 703.0, "ZBL": 671.0}}}}, {"energy_eV": 1000, "area_Å²": {"r²SCAN": 0.817, "LDA": 0.811, "PBE0": 0.816, "ωB97M-V": 0.817, "MP2": 0.816, "CCSD(T)": 0.817, "ZBL": 0.803, "Kr–C": 0.864, "Molière": 0.978}, "formulas'_errors_in_%_of_r²SCAN's_area": {"ZBL": -1.8, "Kr–C": 5.8, "Molière": 19.8}, "nuclear_stopping": {"Si on V": {"energy_in_the_laboratory_eV": 1551, "eV_Å²": {"r²SCAN": 581.0, "ZBL": 570.0}}, "V on Si": {"energy_in_the_laboratory_eV": 2814, "eV_Å²": {"r²SCAN": 1050.0, "ZBL": 1030.0}}}}, {"energy_eV": 3000, "area_Å²": {"r²SCAN": 0.365, "LDA": 0.364, "PBE0": 0.365, "ωB97M-V": 0.365, "MP2": 0.365, "CCSD(T)": 0.365, "ZBL": 0.354, "Kr–C": 0.377, "Molière": 0.393}, "formulas'_errors_in_%_of_r²SCAN's_area": {"ZBL": -2.9, "Kr–C": 3.3, "Molière": 7.6}, "nuclear_stopping": {"Si on V": {"energy_in_the_laboratory_eV": 4654, "eV_Å²": {"r²SCAN": 779.0, "ZBL": 756.0}}, "V on Si": {"energy_in_the_laboratory_eV": 8441, "eV_Å²": {"r²SCAN": 1410.0, "ZBL": 1370.0}}}}]}, "electronic_states": {"about": "In r²SCAN. The screening is the energy as a share of the bare nuclei's repulsion. The spin is the excess of electrons with one spin over those with the other, or 2S. Where S² is well over S(S + 1), the determinant mixes several spin states, and its spin needn't be the true ground state's. Other methods' spins are given where their lowest configuration's differs. A dipole is positive if the second atom's end is. The next configuration's energy is over the lowest's, and is given only where one that was run lies within 1 eV. It has to differ in its numbers of σ, π, δ or φ electrons, or of doubly filled orbitals.", "values": [{"distance_Å": 0.15, "screening": 0.359, "electrons": "18 σ, 15 π, 4 δ", "spin": 1, "S²": 0.76, "highest_filled_level_eV": -6.6, "dipole_D": -1.53, "next_configuration_eV": 0.34, "starts_tried": 5}, {"distance_Å": 0.2, "screening": 0.273, "electrons": "17 σ, 16 π, 4 δ", "spin": 1, "S²": 0.91, "highest_filled_level_eV": -5.72, "dipole_D": 1.93, "next_configuration_eV": 0.19, "starts_tried": 12}, {"distance_Å": 0.25, "screening": 0.217, "electrons": "17 σ, 16 π, 4 δ", "spin": 1, "S²": 0.77, "highest_filled_level_eV": -5.48, "dipole_D": 2.45, "starts_tried": 9}, {"distance_Å": 0.3, "screening": 0.177, "electrons": "19 σ, 14 π, 4 δ", "spin": 3, "S²": 3.75, "highest_filled_level_eV": -3.85, "dipole_D": -0.16, "next_configuration_eV": 0.54, "starts_tried": 13}, {"distance_Å": 0.35, "screening": 0.141, "electrons": "19 σ, 14 π, 4 δ", "spin": 3, "S²": 3.75, "highest_filled_level_eV": -3.69, "dipole_D": -0.39, "spin_in_other_methods": {"LDA": 1, "ωB97M-V": 1}, "next_configuration_eV": 0.19, "starts_tried": 13}, {"distance_Å": 0.4, "screening": 0.112, "electrons": "18 σ, 15 π, 4 δ", "spin": 1, "S²": 0.76, "highest_filled_level_eV": -3.36, "dipole_D": 6.01, "spin_in_other_methods": {"Hartree–Fock": 3}, "next_configuration_eV": 0.36, "starts_tried": 10}, {"distance_Å": 0.45, "screening": 0.0911, "electrons": "18 σ, 15 π, 4 δ", "spin": 1, "S²": 0.76, "highest_filled_level_eV": -3.86, "dipole_D": 5.75, "spin_in_other_methods": {"Hartree–Fock": 3}, "next_configuration_eV": 0.75, "starts_tried": 9}, {"distance_Å": 0.5, "screening": 0.0752, "electrons": "18 σ, 15 π, 4 δ", "spin": 1, "S²": 0.76, "highest_filled_level_eV": -4.36, "dipole_D": 5.14, "starts_tried": 10}, {"distance_Å": 0.6, "screening": 0.0537, "electrons": "18 σ, 15 π, 4 δ", "spin": 1, "S²": 0.76, "highest_filled_level_eV": -4.79, "dipole_D": 3.16, "spin_in_other_methods": {"Hartree–Fock": 3}, "starts_tried": 15}, {"distance_Å": 0.7, "screening": 0.0402, "electrons": "18 σ, 15 π, 4 δ", "spin": 3, "S²": 3.76, "highest_filled_level_eV": -4.0, "dipole_D": 2.34, "spin_in_other_methods": {"LDA": 1}, "next_configuration_eV": 0.57, "starts_tried": 17}, {"distance_Å": 0.8, "screening": 0.0299, "electrons": "18 σ, 16 π, 3 δ", "spin": 3, "S²": 4.03, "highest_filled_level_eV": -3.91, "dipole_D": 2.07, "spin_in_other_methods": {"LDA": 1, "PBE0": 1, "Hartree–Fock": 5}, "next_configuration_eV": 0.05, "starts_tried": 28}, {"distance_Å": 0.9, "screening": 0.0209, "electrons": "19 σ, 16 π, 2 δ", "spin": 3, "S²": 3.81, "highest_filled_level_eV": -3.44, "dipole_D": 2.31, "spin_in_other_methods": {"Hartree–Fock": 5}, "next_configuration_eV": 0.09, "starts_tried": 22}, {"distance_Å": 1.0, "screening": 0.0141, "electrons": "19 σ, 16 π, 2 δ", "spin": 3, "S²": 3.77, "highest_filled_level_eV": -3.57, "dipole_D": 2.87, "next_configuration_eV": 0.8, "starts_tried": 18}, {"distance_Å": 1.1, "screening": 0.00954, "electrons": "19 σ, 16 π, 2 δ", "spin": 3, "S²": 3.77, "highest_filled_level_eV": -3.64, "dipole_D": 3.14, "starts_tried": 16}, {"distance_Å": 1.2, "screening": 0.00647, "electrons": "19 σ, 16 π, 2 δ", "spin": 3, "S²": 3.77, "highest_filled_level_eV": -3.2, "dipole_D": 3.22, "next_configuration_eV": 0.8, "starts_tried": 34}, {"distance_Å": 1.3, "screening": 0.00439, "electrons": "19 σ, 16 π, 2 δ", "spin": 3, "S²": 3.78, "highest_filled_level_eV": -3.43, "dipole_D": 1.23, "spin_in_other_methods": {"MP2": 1}, "next_configuration_eV": 0.13, "starts_tried": 44}, {"distance_Å": 1.4, "screening": 0.00284, "electrons": "20 σ, 16 π, 1 δ", "spin": 3, "S²": 3.78, "highest_filled_level_eV": -3.94, "dipole_D": 0.36, "next_configuration_eV": 0.39, "starts_tried": 40}, {"distance_Å": 1.5, "screening": 0.00169, "electrons": "20 σ, 16 π, 1 δ", "spin": 3, "S²": 3.79, "highest_filled_level_eV": -4.16, "dipole_D": 0.98, "spin_in_other_methods": {"MP2": 1}, "next_configuration_eV": 0.72, "starts_tried": 38}, {"distance_Å": 1.6, "screening": 0.000843, "electrons": "20 σ, 16 π, 1 δ", "spin": 3, "S²": 3.82, "highest_filled_level_eV": -4.33, "dipole_D": 1.5, "next_configuration_eV": 0.72, "starts_tried": 32}, {"distance_Å": 1.8, "screening": -0.000233, "electrons": "20 σ, 16 π, 1 δ", "spin": 3, "S²": 3.98, "highest_filled_level_eV": -4.58, "dipole_D": 2.31, "next_configuration_eV": 0.79, "starts_tried": 40}, {"distance_Å": 2.0, "screening": -0.000765, "electrons": "20 σ, 16 π, 1 δ", "spin": 3, "S²": 4.41, "highest_filled_level_eV": -4.55, "dipole_D": 2.9, "next_configuration_eV": 0.33, "starts_tried": 39}]}, "convergence_with_the_basis": [{"distance_Å": 0.3, "r²SCAN_eV": {"double_zeta": 2766.9, "triple_zeta": 2738.2, "quadruple_zeta": 2736.7}, "triple_over_quadruple_in_%": 0.1}, {"distance_Å": 0.7, "r²SCAN_eV": {"double_zeta": 270.4, "triple_zeta": 266.4, "quadruple_zeta": 266.1}, "triple_over_quadruple_in_%": 0.1}, {"distance_Å": 1.2, "r²SCAN_eV": {"double_zeta": 25.19, "triple_zeta": 25.0, "quadruple_zeta": 24.99}, "triple_over_quadruple_in_%": 0.1}, {"distance_Å": 1.6, "r²SCAN_eV": {"double_zeta": 2.457, "triple_zeta": 2.444, "quadruple_zeta": 2.436}, "triple_over_quadruple_in_%": 0.3}], "against_VASP": {"about": "How close VASP's PAW files can come. These are other runs than those above: r²SCAN without spin and with Fermi smearing of 0.3 eV, for the pair and its atoms, so that both codes treat spin and occupations alike. The values are free energies. VASP had its PBE-made files, a cubic box of 11 Å and the stated cutoff. Its error is against PySCF with all electrons, and includes those of its frozen cores, its overlapping spheres, its cutoff and its box, and that of PySCF's basis. The box's reached 3.5% in tests with Cs, at 3 eV. VASP's error is given as a percentage only where the all-electron repulsion is over 3 eV. A null is a run that didn't converge or finish, as VASP's may not where its spheres overlap far.", "values": [{"distance_Å": 0.7, "all_electrons_eV": 264.3, "VASP_eV": {"Si and V at 400 eV": 59.13, "Si and V_pv at 400 eV": 101.2, "Si_sv_GW and V_sv_GW at 900 eV": 349.9}, "error_in_%": {"Si and V at 400 eV": -77.6, "Si and V_pv at 400 eV": -61.7, "Si_sv_GW and V_sv_GW at 900 eV": 32.4}}, {"distance_Å": 0.8, "all_electrons_eV": 171.1, "VASP_eV": {"Si and V at 400 eV": 40.87, "Si and V_pv at 400 eV": 67.28, "Si_sv_GW and V_sv_GW at 900 eV": 196.8}, "error_in_%": {"Si and V at 400 eV": -76.1, "Si and V_pv at 400 eV": -60.7, "Si_sv_GW and V_sv_GW at 900 eV": 15.0}}, {"distance_Å": 0.9, "all_electrons_eV": 105.4, "VASP_eV": {"Si and V at 400 eV": 29.96, "Si and V_pv at 400 eV": 47.77, "Si_sv_GW and V_sv_GW at 900 eV": 113.9}, "error_in_%": {"Si and V at 400 eV": -71.6, "Si and V_pv at 400 eV": -54.7, "Si_sv_GW and V_sv_GW at 900 eV": 8.0}}, {"distance_Å": 1.0, "all_electrons_eV": 63.74, "VASP_eV": {"Si and V at 400 eV": 22.71, "Si and V_pv at 400 eV": 35.12, "Si_sv_GW and V_sv_GW at 900 eV": 67.38}, "error_in_%": {"Si and V at 400 eV": -64.4, "Si and V_pv at 400 eV": -44.9, "Si_sv_GW and V_sv_GW at 900 eV": 5.7}}, {"distance_Å": 1.1, "all_electrons_eV": 38.52, "VASP_eV": {"Si and V at 400 eV": 17.32, "Si and V_pv at 400 eV": 25.76, "Si_sv_GW and V_sv_GW at 900 eV": 40.07}, "error_in_%": {"Si and V at 400 eV": -55.0, "Si and V_pv at 400 eV": -33.1, "Si_sv_GW and V_sv_GW at 900 eV": 4.0}}, {"distance_Å": 1.2, "all_electrons_eV": 23.3, "VASP_eV": {"Si and V at 400 eV": 12.99, "Si and V_pv at 400 eV": 18.29, "Si_sv_GW and V_sv_GW at 900 eV": 23.88}, "error_in_%": {"Si and V at 400 eV": -44.2, "Si and V_pv at 400 eV": -21.5, "Si_sv_GW and V_sv_GW at 900 eV": 2.5}}, {"distance_Å": 1.3, "all_electrons_eV": 13.89, "VASP_eV": {"Si and V at 400 eV": 9.329, "Si and V_pv at 400 eV": 12.27, "Si_sv_GW and V_sv_GW at 900 eV": 14.1}, "error_in_%": {"Si and V at 400 eV": -32.8, "Si and V_pv at 400 eV": -11.7, "Si_sv_GW and V_sv_GW at 900 eV": 1.5}}, {"distance_Å": 1.4, "all_electrons_eV": 7.83, "VASP_eV": {"Si and V at 400 eV": 6.114, "Si and V_pv at 400 eV": 7.486, "Si_sv_GW and V_sv_GW at 900 eV": 7.928}, "error_in_%": {"Si and V at 400 eV": -21.9, "Si and V_pv at 400 eV": -4.4, "Si_sv_GW and V_sv_GW at 900 eV": 1.3}}, {"distance_Å": 1.5, "all_electrons_eV": 3.693, "VASP_eV": {"Si and V at 400 eV": 3.245, "Si and V_pv at 400 eV": 3.748, "Si_sv_GW and V_sv_GW at 900 eV": 3.746}, "error_in_%": {"Si and V at 400 eV": -12.1, "Si and V_pv at 400 eV": 1.5, "Si_sv_GW and V_sv_GW at 900 eV": 1.4}}, {"distance_Å": 1.6, "all_electrons_eV": 0.815, "VASP_eV": {"Si and V at 400 eV": 0.817, "Si and V_pv at 400 eV": 0.944, "Si_sv_GW and V_sv_GW at 900 eV": 0.847}}, {"distance_Å": 1.8, "all_electrons_eV": -2.395, "VASP_eV": {"Si and V at 400 eV": -2.31, "Si and V_pv at 400 eV": -2.301, "Si_sv_GW and V_sv_GW at 900 eV": -2.377}}, {"distance_Å": 2.0, "all_electrons_eV": -3.575, "VASP_eV": {"Si and V at 400 eV": -3.548, "Si and V_pv at 400 eV": -3.522, "Si_sv_GW and V_sv_GW at 900 eV": -3.563}}]}, "run_times": ["a free atom's levels in PySCF, in r²SCAN and then Hartree–Fock, to choose its frozen core, 2 runs (1 atoms): 2 to 5 s each on 16 vCPUs (AMD EPYC).", "all-electron runs of a free atom in PySCF: a search of its configurations in r²SCAN, and then LDA, PBE0, ωB97M-V, Hartree–Fock, MP2 and CCSD(T), 2 runs (1 atoms): 12 to 184 s each on 16 vCPUs (AMD EPYC).", "all-electron runs of the pair at each distance in PySCF: a search of its configurations in r²SCAN, and then LDA, PBE0, ωB97M-V, Hartree–Fock, MP2 and CCSD(T) (2 atoms): 7,024 s on 16 vCPUs (AMD EPYC).", "a search of the pair's configurations, in all-electron Hartree–Fock in PySCF (2 atoms): 604 s on 16 vCPUs (Intel Xeon).", "all-electron runs of a free atom in PySCF, from each high-spin filling of its s and d orbitals: r²SCAN, LDA, PBE0, ωB97M-V, Hartree–Fock, MP2 and CCSD(T) (1 atoms): 88 s on 16 vCPUs (AMD EPYC).", "all-electron r²SCAN single points without spin in PySCF, of the pair and its atoms (2 atoms): 57 s on 16 vCPUs (AMD EPYC)."]}